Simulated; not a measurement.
{"series": "Films of LuGa3 (space group Pm-3m) with diffuse faces", "what_changes": "the face and the current's direction", "about": "These values are gathered from the members' own records, and the series may have further members that aren't given here. A pair of members is compared in the methods that have both. The methods disagree on it if two put it in opposite orders, each by more than any stated margin, and it's otherwise too close to tell if one is within that margin. Signs are counted likewise. A percentage is null where the mean size is within the margin. Agreement between methods doesn't show that they're right.", "quantities": [{"quantity": "the resistivity at 10 nm and 295 K, in µΩ cm", "methods_and_checks": ["Plane-wave PAW DFT, on perfect crystals, each at its functional's own 0 K lattice. Each film or square line is a flawless single crystal at 295 K, with the bulk's bands, and with walls that are assumed to scatter every electron diffusely. Grain boundaries, liners, surface states and confinement are left out, so the narrowest widths only show that model's limit. It's solved in the relaxation-time approximation, in which each state takes the transport time of the nearest patch of the Fermi surface in the bulk's full Boltzmann solution for scattering by phonons. A mean is over 192 evenly spread orientations, as for long grains in series. This model passed its lab check on elemental metals' films. With diffuse faces the main method differed from 16 measured rises in resistivity of thin single-crystal films, of 6 elemental metals and nearly all from one laboratory, by 39% on average (12 too low), where our limit for passing is 50%, and gave about half of the one magnet's. It differed from 12 less certain values by a factor of 1.5 on average. An earlier study of this model missed a stricter limit on more films. Lines are unchecked. No compound has a firm check. The indices count a conventional cell whose a, b and c are 4.16, 4.16 and 4.16 Å."], "members": [{"member": "(001), with the current along [100]", "r²SCAN": 17.0, "PBEsol": 16.1, "RPBE": 18.8, "r²SCAN with spin–orbit coupling": 17.4}, {"member": "(001), with the current at right angles to [100]", "r²SCAN": 17.0, "PBEsol": 16.1, "RPBE": 18.8, "r²SCAN with spin–orbit coupling": 17.4}, {"member": "(110), with the current along [001]", "r²SCAN": 17.5, "PBEsol": 16.6, "RPBE": 19.2, "r²SCAN with spin–orbit coupling": 17.9}, {"member": "(110), with the current at right angles to [001]", "r²SCAN": 16.6, "PBEsol": 15.7, "RPBE": 18.4, "r²SCAN with spin–orbit coupling": 17.0}, {"member": "(111), with the current along [10-1]", "r²SCAN": 16.5, "PBEsol": 15.6, "RPBE": 18.3, "r²SCAN with spin–orbit coupling": 16.9}, {"member": "(111), with the current at right angles to [10-1]", "r²SCAN": 16.5, "PBEsol": 15.6, "RPBE": 18.3, "r²SCAN with spin–orbit coupling": 16.9}], "agreement": {"margin": 0.2, "all methods": {"on_each_member's_sign": {"agree": 6, "disagree": 0}, "on_each_pair's_order": {"agree": 11, "disagree": 0, "too_close_to_tell": 4}}, "PBEsol against r²SCAN": {"on_each_member's_sign": {"agree": 6, "disagree": 0}, "on_each_pair's_order": {"agree": 11, "disagree": 0, "too_close_to_tell": 4}, "mean_difference": -0.9, "mean_absolute_difference_as_percent_of_the_mean_size": 5.3, "mean_absolute_difference_in_changes_between_members_as_percent_of_their_mean_size": 0.0}, "RPBE against r²SCAN": {"on_each_member's_sign": {"agree": 6, "disagree": 0}, "on_each_pair's_order": {"agree": 11, "disagree": 0, "too_close_to_tell": 4}, "mean_difference": 1.78, "mean_absolute_difference_as_percent_of_the_mean_size": 10.6, "mean_absolute_difference_in_changes_between_members_as_percent_of_their_mean_size": 7.2}, "r²SCAN with spin–orbit coupling against r²SCAN": {"on_each_member's_sign": {"agree": 6, "disagree": 0}, "on_each_pair's_order": {"agree": 11, "disagree": 0, "too_close_to_tell": 4}, "mean_difference": 0.4, "mean_absolute_difference_as_percent_of_the_mean_size": 2.4, "mean_absolute_difference_in_changes_between_members_as_percent_of_their_mean_size": 0.0}}}]}